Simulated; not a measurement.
{"formula": "LuSeF", "space_group": "Pnma", "property": "refractive index and optical absorption", "method": {"name": "r²SCAN by independent particles, moved to HSE06's gap, without excitons, local fields, phonons or spin–orbit coupling", "program": "dft", "known_error": "In our tests on 54 crystals with direct gaps over 1.2 eV, it missed the refractive index measured below the gap by 3% on average, while Abbe numbers were about a quarter too high, and absorption near the edge was often only half the measured."}, "notes": ["r²SCAN puts lutetium's filled 4f level too high, so it may form the valence top here or mix into it, where a real crystal's doesn't.", "The onsets share the error of HSE06's gap. In our tests on 150 semiconductors to which it gave 1 to 4 eV, HSE06 missed the measured gap by 0.3 eV on average, and was up to about 1 eV too narrow in ionic ones.", "The remaining notes are on the crystal's structure and ground state.", "The gap in r²SCAN is typically 20 to 30% too narrow, by our tests."], "caution": "Some of these results are doubtful; see the notes after them.", "values": {"refractive_index_at_long_wavelengths": 2.21, "electronic_permittivity": 4.87, "refractive_index_at_589_nm": 2.29, "refractive_index_at_589_nm_by_polarisation": {"along a": 2.43, "along b": 2.2, "along c": 2.25}, "birefringence_at_long_wavelengths": 0.202, "birefringence_at_589_nm": 0.237, "abbe_number": 19, "onset_of_direct_absorption_at_1_per_μm_eV": 4.56, "onset_above_band_gap_eV": 0.61, "onset_of_direct_absorption_at_10_per_μm_eV": 4.66, "direct_absorption_at_589_nm_per_μm": 0, "efficiency_of_an_ideal_solar_cell_0.5_μm_thick_by_direct_absorption_percent": 0.0}, "structure": {"cell": {"a": 9.738, "b": 4.022, "c": 6.2}, "sites": [["Lu", "4c", 0.078, 0.25, 0.2347], ["Se", "4c", 0.3331, 0.25, 0.0347], ["F", "4c", 0.4681, 0.25, 0.5928]], "relaxed_in": "r²SCAN", "starting_structure": "a guess, made by putting other elements into another crystal's structure, and relaxing or resizing it with learned potentials"}, "ground_state": {"method": "r²SCAN", "program": "dft", "energy_above_hull_meV_per_atom": 0, "magnetic_order": "none"}, "notes_on_the_results": {"notes": ["Every transition is moved up by 0.53 eV, which makes the least direct gap 4.25 eV, as in HSE06. The band gap in HSE06 is 3.95 eV, and without phonons nothing is absorbed between the two.", "The transition across r²SCAN's least direct gap, at Γ, is forbidden or nearly so: its Kane energy 2|p|²/m is under 0.01 eV. The first transition at that point whose mean Kane energy is 1 eV or more lies 0.32 eV higher.", "Direct absorption that is under 1 per μm, but can still matter in a thick piece, begins at the least direct gap of 4.25 eV.", "The polarisations' onsets lie close together: their spread, from where one reaches 1 per μm to where all do, is 0.01 eV.", "Up to 11 eV, the mean ε₂, smoothed by 0.1 eV, has peaks of 9.3 at 5.2 eV and 6.0 at 7.1 eV.", "Spin–orbit coupling, which is left out, narrows the band gap by 0.10 eV, and may move the onsets by as much.", "The remaining notes are on the crystal's structure and ground state.", "Only estimates put some other structures of this formula higher, so one may still be lower. They rest partly on a stored DFT result in the DFT code's r²SCAN+rVV10, shifted by a fit to the scale of the DFT code's r²SCAN, and partly on a structure that a learned potential relaxed, and DFT didn't."]}, "run_times": {"this_property": ["HSE06 single point with band energies (12 atoms, 30 k-points, bands at 7 k-points): 28 s on 16 vCPUs (Intel Xeon).", "r²SCAN single point with independent-particle optics (12 atoms, 105 k-points, 163 bands, k·p interpolation between the k-points): 2.8 min on 4 vCPUs (Intel Xeon).", "r²SCAN single point with independent-particle optics (12 atoms, 105 k-points, 1 k-point for the optics, 45 empty bands): 39 s on 4 vCPUs (Intel Xeon).", "Together these used 21 vCPU-minutes."]}}